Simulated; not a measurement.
{"formula": "NiIrSi2", "space_group": "Pmc2_1", "property": "optical response and colour of a metal", "method": {"name": "r²SCAN", "program": "dft", "known_error": "In our tests on 21 metals, its reflectance near 633 nm missed the measured one by 4 percentage points in the median, but by 19 to 28 in copper, TiN and AuAl₂, and in an earlier test by 38 in VN."}, "notes": ["The spectrum is that of independent particles, without local fields or spin–orbit coupling. The free electrons' damping isn't calculated, but taken as 0.1 eV. The transitions between bands are smeared by 0.1 eV, and their lifetimes, which would smooth peaks and dips, are left out.", "A reflectance is a flat surface's at normal incidence, and the colour is that of its mirror reflection in daylight. They and ε are means over polarisations. The film is free-standing and has that mean ε, and the sunlight is AM1.5G. The sphere is far smaller than the wavelength, and a value for a range is a mean over photon energy.", "The lowest plasmon is taken as the first energy at which ε₁ rises through zero with an ε₂ under 2, or under 5 if that zero is sharp. The strongest peak of energy loss can lie far higher. Over 8 eV ε₁ often grazes zero, so the plasmon can be many eV wide, and another zero could have counted. Its energy hasn't been tested against measurement."], "values": {"unscreened_plasma_energy_of_free_electrons_eV": 3.72, "least_unscreened_plasma_energy_over_polarisations_eV": 2.56, "polarisation_of_plasmon_and_onset": "along c", "lowest_plasmon_eV": 21.3, "interband_onset_eV": null, "reflectance_percent": {"450 nm": 45, "550 nm": 45, "633 nm": 47, "650 nm": 47}, "permittivity_at_633_nm": {"ε1": 8.8, "ε2": 19}, "interband_ε2": {"0.5 eV": 22, "0.75 eV": 7.7, "1 eV": 12, "1.25 eV": 15, "1.5 eV": 17, "2 eV": 18, "3 eV": 15, "5 eV": 12}, "colour_CIELAB": {"L*": 73, "a*": 2, "b*": 0, "C*": 2}, "sunlight_absorbed_by_an_opaque_piece_percent": 53, "daylight_through_a_10_nm_film_percent": 27, "width_of_hyperbolic_range_eV": 0.0, "absorption_of_a_small_sphere_in_water_um2_per_um3": {"400 to 700 nm": 10, "700 to 1350 nm": 4.7}, "mean_interband_ε2_from_800_to_2500_nm": 13}, "structure": {"cell": {"a": 3.312, "b": 5.906, "c": 5.368}, "sites": [["Ni", "2a", 0, 0.0481, 0], ["Ir", "2b", 0.5, 0.4373, 0.0059], ["Si", "2a", 0, 0.3131, 0.3227], ["Si", "2b", 0.5, 0.1684, 0.6786]], "relaxed_in": "r²SCAN", "starting_structure": "a calculated one from the Open Quantum Materials Database"}, "ground_state": {"method": "r²SCAN", "program": "dft", "energy_above_hull_meV_per_atom": 29, "magnetic_order": "none"}, "notes_on_the_results": {"notes": ["The free electrons' plasma energy is 3.72 eV (4.1 along a, 2.6 along b and 4.2 along c). The plasmon is given for light polarised along c, where the crystal conducts best. That polarisation's ε₁ first rises through zero at 0.91 eV, but with an ε₂ of 6.4 that is too damped to count as a plasmon. The lowest zero that is sharp, or has little loss, is the plasmon at 21.30 eV.", "Up to 8 eV, the mean ε₂ of the transitions between bands has a local peak of 19 at 1.8 eV. For light polarised along c, the ε₂ of the transitions between bands is already over 1 at 0.3 eV, the lowest energy that is looked at, so no onset is given. A clear window, in which it stays under 1 just above the plasmon, is looked for only where the plasmon lies under 5 eV.", "At 633 nm, by axis, ε is 6.5 + 23i along a, 8.7 + 22i along b and 11 + 10i along c. Depending on the polarisation, it reflects 53% along a, 51% along b and 38% along c, a contrast of 14 points by the unrounded values.", "Between 0.5 and 5 eV, a small sphere of it in water absorbs with its most prominent peak at 0.84 eV, where its cross-section for each volume is 7.6 μm² per μm³ and ε is −4.1 + 6.1i for the polarisation that absorbs most. By 5 eV that cross-section has risen further, to 35. The sphere's plasmon needs ε₁ near −3.5 and a small ε₂.", "From 5.99 eV to 6.44 eV, ε₁ is negative for one polarisation and positive for another, and that is the widest of several such stretches. But to count as hyperbolic it has to be larger in size than ε₂ in both, and no such range is 0.05 eV wide. Within that stretch it comes nearest at 6.32 eV, where ε is −1.2 + 9.5i along a, −0.65 + 11i along b and 0.39 + 11i along c.", "The remaining notes are on the crystal's structure and ground state.", "Another structure of this formula, one from our own calculations in space group Pmn2_1, lies 29 meV per atom below the crystal."]}, "run_times": {"this_property": ["r²SCAN single point with independent-particle optics (8 atoms, 588 k-points, 294-point k-mesh for the optics, 99 bands, k·p interpolation between the k-points): 78 s on 4 vCPUs (AMD EPYC)."]}}